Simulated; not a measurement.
{"step": "NiCp(NO)* → Ni(Cp)* + NO*", "covered_by": "Ni*, 9 in the cell, or 7.8 a nm²", "abbreviations": {"Cp": "cyclopentadienyl, C5H5"}, "face": "NiSi(111)", "about": "Part of a network of reactions for the thermal atomic layer deposition of NiSi on itself. The slab was cut from the crystal at rev-vdW-DF2's lattice (a = 5.156, b = 3.364, c = 5.600 Å), and is 8.2 Å thick, with its lowest 57% of atoms held and Ni and Si outermost. In rev-vdW-DF2 it had the lowest surface energy, by only 1 to 3%, of 39 endings of 9 low-index faces that aren't polar, each in its smallest cell, at chemical potentials midway between those of the film's equilibria with its two neighbouring solids. In rev-vdW-DF2's tests of this slab with Cl, CO and an adatom, a finer k-mesh than the energies' moved an energy of adsorption by up to 0.01 eV (0.8%), a wider cell (where the site was the same) by 0.009 eV (0.7%), and more held layers by 0.03 eV (2.3%), where the percentages are of those energies' mean size.", "method": "Plane-wave PAW DFT in our DFT code. rev-vdW-DF2 made the structures and vibrations, from starts that learned potentials proposed, and r²SCAN+rVV10, optB88-vdW and RPBE are single points on those structures. optB88-vdW is close kin to rev-vdW-DF2, so their agreement shows little. RPBE has no dispersion, so it binds large fragments too weakly, to the slab and to each other. A star marks what is adsorbed. Energies are electronic, with no zero-point energy unless they say so. PET-MAD ran with D3 dispersion. The slab is Ni42Si48, with its lowest 51 atoms held, in a cell of 1.16 nm² by 25 Å, with a dipole correction. Its k-mesh is 2×2 shifted for structures and 3×3 shifted for energies, which are extrapolated from a Gaussian smearing of 0.2 eV. Each energy had a search for lower electronic states. rev-vdW-DF2's also tested for a magnet, and the other methods have spin only where it found one. But r²SCAN+rVV10, which favours magnets, was tried with spin on this layer in any case. In a bond or a structure the slab's atoms are marked (s) and the layer's (l), and z is from the slab's highest atom under the layer alone. Atoms count as bonded within 1.22 times the sum of their covalent radii plus 0.1 Å, and hollows of different stacking aren't told apart. Wavenumbers are with the slab held still, so by the reduced mass the stretch of a bond to one of its atoms is too low, by up to about half where that atom is much the lighter. The layer is held still too, so the stretch of a heavy atom's bond to one of its light atoms can be several times too low. The layer serves as the surface. Its atoms stay near their places in the lowest arrangement found in which all touch the slab, and none of the slab's moves by over about 1.8 Å. Each energy is taken against that layer alone. Whatever the equation names is added to the whole layer. Whether such a layer would form, or last at a process's temperature, isn't tested here. Each reactant and product is at its lowest found, in a cell of its own with the whole layer. But NiCp(NO)* was sought by landing the free molecule, so a lower form may lie behind a barrier. A path may pass through such a form, and the values still count from the given one.", "the_layer_alone_in_rev-vdW-DF2": {"copies_by_their_bonds": {"Ni to 1 Ni and 3 Si": 6, "Ni to 2 Ni and 3 Si": 3}, "contacts_of_bonding_length_between_copies": {"Ni–Ni": 9}}, "search": "The learned potential PET-MAD began 18 scans and 40 guesses with the bonds half made, and refined the lowest. DFT tried 2 of its lowest paths, and a lower one may exist. Moves between sites are taken to be faster than the step.", "known_errors": ["Against 15 barriers of small molecules on Ru, Rh, Ir and NiAl, derived from measurements (three are those of functionals that match molecular beams, one of them RPBE), the mean absolute error was 0.41 eV (46% of the mean size) in rev-vdW-DF2, 0.50 (55%) in r²SCAN+rVV10, 0.35 (39%) in optB88-vdW and 0.16 (18%) in RPBE. On average rev-vdW-DF2 put the 7 from the gas 0.56 eV (77%) too low, the 5 splittings on the surface 0.29 eV (31%) too low and the 3 recombinations 0.28 eV (22%) too high. In rev-vdW-DF2, 29 differences between them of over 0.2 eV (0.87 on average) were 58% off, and 86% had the right sign. So rev-vdW-DF2 missed our pass mark (0.2 eV and 25%, with differences under 50% off and 85% right in sign). RPBE met it. Trends between faces are barely tested. No measured case had a halogen, a precursor or a large ligand, or was on Mo or a silicide.", "In all 26 whole reactions that were checked against tabulated enthalpies (of metal halides, carbonyls and RuO₄), all four methods put the way from the gaseous precursor to the film too far uphill, by a mean 1.6 to 1.9 eV a molecule (47% to 57% of the mean size). Their spread doesn't show this error, and how it's shared among the steps is unknown.", "That check is of clean faces. Among spectators only two values were checked, water's binding among O on Ru and CO's barrier to burning among O on Rh (with 0.44 of a layer, against the measured 0.5), and the mean absolute error was 0.18 eV (20% of the mean size) in rev-vdW-DF2, 0.33 (37%) in r²SCAN+rVV10, 0.18 (21%) in optB88-vdW and 0.27 (30%) in RPBE. These are too few for a pass.", "A lower arrangement may exist. A fragment that is no step's reactant has seldom had such a start.", "Of 161 random states and tops on covered faces, a search twice as long from another seed found one lower by over 0.1 eV for 29 (18%), by 1.12 eV at most, and only a higher one for 25. It found one for 1 of the 2 that had none.", "In 14 random cases with no spin in the narrower cells, VASP's r²SCAN+rVV10 gave the saddles' heights over their two ends within 0.008 eV of this program's on average (1.0% of their mean size), and 0.04 eV at worst."], "outcome": "The top is a saddle that was converged on DFT's forces, with a negative curvature along its mode. DFT relaxations from its two sides gave the structures before and after it. Those could stop at 0.05 eV/Å, so either may be a shelf and no true minimum.", "top_above_the_reactants_eV": {"covered": {"rev-vdW-DF2": 0.44, "r²SCAN+rVV10": 0.55, "optB88-vdW": 0.42, "RPBE": 0.4, "range": "0.15 eV, 33% of their mean size (0.13 eV without RPBE)"}, "clean": {"rev-vdW-DF2": 0.27, "r²SCAN+rVV10": 0.36, "optB88-vdW": 0.28, "RPBE": 0.31}}, "top_above_the_free_molecule_eV": {"covered": {"rev-vdW-DF2": -2.82, "r²SCAN+rVV10": -3.28, "optB88-vdW": -2.8, "RPBE": -1.1, "range": "2.18 eV, 87% of their mean size (0.48 eV without RPBE)", "signs": "agree"}, "clean": {"rev-vdW-DF2": -2.5, "r²SCAN+rVV10": -2.9, "optB88-vdW": -2.57, "RPBE": -1.02}}, "rise_of_the_top_from_the_clean_face_eV": {"rev-vdW-DF2": -0.32, "r²SCAN+rVV10": -0.37, "optB88-vdW": -0.22, "RPBE": -0.09, "range": "0.28 eV, 112% of their mean size (0.15 eV without RPBE)", "signs": "agree"}, "rates": {"about": "By transition-state theory, at kT/h over the highest in free energy of the top and the two sides, with no tunnelling, diffusion or count of equivalent paths. Where two fragments meet, a constant is per site, and is to be multiplied by both coverages. The adsorbate's atoms vibrate harmonically on a rigid slab, with imaginary modes and those under 50 cm⁻¹ raised to that, which understates the entropy of what is loosely bound. They leave out the layer's own vibrations and the entropy of its arrangements. The products apart have no energy here, so no rise to them is counted.", "°C": [200, 300, 400], "forward": {"rev-vdW-DF2_zero_point_change_to_the_top_eV": -0.04, "rev-vdW-DF2_prefactor_over_the_top_at_300_°C_per_s": "2.8e+12", "log10_rate_constant_per_s": {"rev-vdW-DF2": [8.1, 8.9, 9.4], "r²SCAN+rVV10": [7.0, 7.9, 8.6], "optB88-vdW": [8.3, 9.1, 9.6], "RPBE": [8.6, 9.3, 9.7], "range": [1.6, 1.4, 1.1], "range_without_RPBE": [1.3, 1.2, 1.0]}}, "from_the_gas": {"about": "Of an ideal gas that is trapped at every collision, and then either leaves or takes this step, on 15 sites a nm².", "collisions_per_site_and_s_at_10_Pa": [6500.0, 5900.0, 5500.0], "log10_chance_per_collision": {"rev-vdW-DF2": [0.0, 0.0, 0.0], "r²SCAN+rVV10": [0.0, 0.0, 0.0], "optB88-vdW": [0.0, 0.0, 0.0], "RPBE": [0.0, 0.0, 0.0], "range": [0.0, 0.0, 0.0], "range_without_RPBE": [0.0, 0.0, 0.0]}}}, "in_rev-vdW-DF2": {"apart": {"NiCp(NO)*": "Ni to 4 Ni and 2 Si; C to 1 Ni (×3); N to 2 Ni"}, "along_the_path": {"before": {"eV_against_the_top_on_the_structures_mesh": -0.45, "parting_Ni1–N12_Å": 1.91, "bonded": "Ni to 4 Ni and 2 Si; C to 1 Ni (×3); N to 2 Ni"}, "top": {"eV_against_the_top_on_the_structures_mesh": 0.0, "parting_Ni1–N12_Å": 3.16, "bonded": "Ni to 2 Ni and 1 Si; C to 1 Ni (×3); N to 2 Ni"}, "after": {"eV_against_the_top_on_the_structures_mesh": -0.57, "parting_Ni1–N12_Å": 4.43, "bonded": "Ni to 3 Ni and 2 Si; C to 1 Ni (×2); C to 2 Ni; N to 2 Ni"}}, "at_the_top": {"bonds_to_the_slab_Å": {"Ni1–Si(s)": [2.17], "Ni1–Ni(l)": [2.47], "Ni1–Ni(s)": [2.5], "C6–Ni(l)": [2.15], "C8–Ni(l)": [2.04], "C10–Ni(l)": [2.08], "N12–Ni(l)": [1.81, 1.84]}, "own_bonds_Å": {"Ni1–C2": 2.03, "Ni1–C4": 2.09, "C2–C4": 1.42, "C4–C6": 1.47, "C6–C8": 1.44, "C2–C10": 1.48, "C8–C10": 1.45, "N12–O13": 1.19}, "bader_charge_e": -0.8, "bader_charges_e": {"Ni1": 0.04, "C2": -0.13, "C4": -0.11, "C6": -0.17, "C8": -0.12, "C10": -0.14, "N12": -0.06, "O13": -0.39}, "work_function_eV": {"the_layer_alone": 4.85, "with_it": 4.46}, "wavenumbers_cm-1": "44i 48 72 97 148 174 176 208 245 302 326 374 385 406 566 571 673 677 693 758 763 825 839 925 931 984 1007 1028 1198 1266 1269 1338 1359 1585 2839 3011 3058 3079 3085", "structure_Å": "Ni1 0.00 0.00 1.51; C2 -1.17 -0.36 3.13; H3 -0.46 -0.93 3.73; C4 -1.15 1.04 2.91; H5 -0.39 1.74 3.27; C6 -2.50 1.48 2.50; H7 -2.89 2.47 2.81; C8 -3.34 0.31 2.54; H9 -4.42 0.33 2.65; C10 -2.53 -0.86 2.81; H11 -2.95 -1.74 3.32; N12 2.62 -1.69 2.04; O13 3.07 -1.75 3.14; Ni(s) 0.58 0.89 -0.75; Si(s) -1.15 -0.59 -0.22; Ni(l) 2.35 -0.32 0.83; Ni(l) -2.82 2.77 0.80; Ni(l) -3.21 0.33 0.50; Ni(l) -2.50 -1.90 1.02; Ni(l) 2.08 -2.73 0.66"}}, "notes": ["NiCp(NO)* is bound differently on the clean face (Ni to 1 Ni and 2 Si; N to 2 Si; O to 1 Si), so the two faces' values are of unlike states.", "The two faces' tops are bound in unlike ways, so their difference includes a change of path."], "run_times": ["a search for a fragment's layers with the learned potential PET-MAD (117 atoms): 2,787 s on 16 vCPUs (AMD EPYC).", "anneals by molecular dynamics, and relaxations with a learned potential, and not DFT (99 atoms): 106 s on one shared H100.", "relaxations with a learned potential, and not DFT (99 atoms): 1 s on one shared H100.", "rev-vdW-DF2 relaxation of a slab in our DFT code, 5 runs (99 atoms): 50 to 168 s each on 16 vCPUs (AMD EPYC).", "rev-vdW-DF2 single point on a slab in our DFT code, with a search for lower electronic states, 3 runs (99 to 112 atoms): 52 to 455 s each on 16 vCPUs (AMD EPYC, Intel Xeon).", "a search for a fragment's poses with the learned potential PET-MAD (112 atoms): 1,293 s on 16 vCPUs (Intel Xeon).", "a search for a step's saddles with the learned potential PET-MAD (112 atoms): 1,687 s on 16 vCPUs (Intel Xeon).", "rev-vdW-DF2 search for a saddle and its ends in our DFT code, with the learned potential PET-MAD choosing the steps (112 atoms): 1,132 s on 16 vCPUs (AMD EPYC).", "r²SCAN+rVV10 single point on a slab in our DFT code, with a search for lower electronic states, 3 runs (99 to 112 atoms): 136 to 349 s each on 16 vCPUs (AMD EPYC, Intel Xeon).", "optB88-vdW single point on a slab in our DFT code, with a search for lower electronic states, 2 runs (99 to 112 atoms): 60 to 61 s each on 16 vCPUs (AMD EPYC).", "RPBE single point on a slab in our DFT code, with a search for lower electronic states, 2 runs (99 to 112 atoms): 61 to 71 s each on 16 vCPUs (AMD EPYC).", "r²SCAN+rVV10 single point on a slab in our DFT code, with a search for lower electronic states (112 atoms): 335 s on 32 vCPUs (AMD EPYC).", "rev-vdW-DF2 force constants of an adsorbate by finite differences in our DFT code, 3 runs (112 atoms): 693 to 915 s each on 16 vCPUs (Intel Xeon)."]}